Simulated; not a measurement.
{"formula": "K2ThGe2O6", "space_group": "C2/m", "property": "electric field gradients and quadrupole couplings", "method": {"name": "r²SCAN", "program": "dft", "known_error": "In our tests on 74 crystals, 83 quadrupole couplings of various elements lay typically 10% from the measured ones, and within 25% four times in five, though small ones can be far off."}, "notes": ["The gradients are for atoms at rest. Vzz is the tensor's principal value of largest size. A coupling is the size of eQVzz/h, for the isotope's tabulated quadrupole moment Q (Stone, IAEA, INDC(NDS)-0833, 2021). A site's number counts its element's sites in the structure's order.", "Spin–orbit coupling is left out, which can move the gradients at and beside Th. In our tests it moved some heavy elements' by next to nothing, and Bi's in Bi₂Se₃ by over half.", "We haven't compared a gradient at Th with measurement, so the known error doesn't cover it.", "The remaining notes are on the crystal's structure and ground state.", "The gap in r²SCAN is typically 20 to 30% too narrow, by our tests."], "structure": {"cell": {"a": 10.286, "b": 6.067, "c": 7.142, "beta": 122.63}, "sites": [["K", "4i", 0.2074, 0, 0.6838], ["Th", "2a", 0, 0, 0], ["Ge", "4i", 0.4609, 0, 0.3077], ["O", "4i", 0.2585, 0, 0.1291], ["O", "8j", 0.0388, 0.2628, 0.2597]], "relaxed_in": "r²SCAN", "starting_structure": "a calculated one from the Alexandria database"}, "values": {"sites": {"K": {"Vzz_1e21_V_per_m2": -0.87, "asymmetry": 0.37, "Vzz_axis": "at 54° to its shortest bond (to O)", "isotope": "39K", "quadrupole_coupling_size_MHz": 1.27, "highest_NQR_line_MHz": 0.65}, "Th": {"Vzz_1e21_V_per_m2": -8.34, "asymmetry": 0.53, "isotope": "229Th", "quadrupole_coupling_size_MHz": 627, "highest_NQR_line_MHz": 179}, "Ge": {"Vzz_1e21_V_per_m2": -3.52, "asymmetry": 0.23, "isotope": "73Ge", "quadrupole_coupling_size_MHz": 16.7, "highest_NQR_line_MHz": 2.77}, "O1": {"Vzz_1e21_V_per_m2": 7.7, "asymmetry": 0.01, "isotope": "17O", "quadrupole_coupling_size_MHz": 4.77, "highest_NQR_line_MHz": 1.43}, "O2": {"Vzz_1e21_V_per_m2": 7.53, "asymmetry": 0.14, "isotope": "17O", "quadrupole_coupling_size_MHz": 4.66, "highest_NQR_line_MHz": 1.39}}}, "ground_state": {"method": "r²SCAN", "program": "dft", "energy_above_hull_meV_per_atom": 32, "magnetic_order": "none"}, "run_times": {"this_property": ["r²SCAN single point with electric field gradients (11 atoms, 216 k-points): 18 s on 4 vCPUs (AMD EPYC)."]}}